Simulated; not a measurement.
{"formula": "RbBaHgBi", "space_group": "F-43m", "property": "spin–orbit splittings at the band edges", "method": {"name": "r²SCAN with spin–orbit coupling", "program": "dft", "known_error": "In our tests on 11 semiconductors with no atom heavier than tellurium, r²SCAN's split-off energies were typically 5% under the measured ones (in Carrier and Wei, arXiv:cond-mat/0403409), while its gaps are usually too narrow, and its spin splittings have had only one test against measurement (Sakano et al., arXiv:1205.3005)."}, "notes": ["The bands, and so the gap, were made self-consistent with spin–orbit coupling, with no atom moved.", "Coordinates of k are in the reciprocal axes of the conventional cell.", "The remaining notes are on the crystal's structure and ground state.", "The ground state's two gaps alone don't show whether spin–orbit coupling has inverted the bands.", "Without spin–orbit coupling, the gap in r²SCAN+rVV10 of a compound of Pb, Bi or Po can be far wider than the real one, as it is in PbTe and Bi₂Te₃.", "With spin–orbit coupling a gap in r²SCAN+rVV10 is usually too narrow, unless the bands are inverted, so it needn't be nearer the real one than the gap without."], "caution": "Some of these results are doubtful; see the notes after them.", "structure": {"cell": {"a": 8.462}, "sites": [["Rb", "4a", 0, 0, 0], ["Ba", "4b", 0.5, 0.5, 0.5], ["Hg", "4c", 0.25, 0.25, 0.25], ["Bi", "4d", 0.75, 0.75, 0.75]], "relaxed_in": "r²SCAN+rVV10", "starting_structure": "a calculated one from the Open Quantum Materials Database"}, "values": {"r²SCAN_gap_without_the_coupling_eV": 0.91, "r²SCAN_gap_with_the_coupling_eV": 0.61, "valence_top_at": "near k = (0.52, 0.49, 0.49)", "conduction_bottom_at": "near k = (0.42, 0.02, 0.02)", "valence_spin_splitting_meV": 37, "valence_spin_splitting_coefficient_α_eV_Å": 1.0, "conduction_spin_splitting_meV": 5}, "ground_state": {"method": "r²SCAN+rVV10", "program": "dft", "energy_above_hull_meV_per_atom": 9, "magnetic_order": "none"}, "notes_on_the_results": {"notes": ["In so narrow a gap the coupling may have inverted the bands, which this calculation doesn't check.", "Without the coupling, neither edge is a threefold level that lies clear of the other bands, so no split-off energy is given.", "Spins at the valence edge: the band's two branches lie 37 meV apart. The edge lies 0.019 Å⁻¹ from L, where time reversal makes them meet, and 9.4 meV higher than the band there. Near L they part by 2αk, with a linear coefficient α of 1.01 eV Å across [1 1 1] and next to nothing along it. The spins circle round the point at right angles to k, in Rashba's pattern. Their component along any one axis makes up at most 50% of their squared length, with each direction of k weighted by its splitting squared. The points that are equivalent to it, or nearly, have other axes, and over them all the share is 33%. Rashba's pattern makes up 100% of the spins' squared length, with the same weights.", "Spins at the conduction edge: the band's two branches lie 5.2 meV apart. The edge is a valley away from the k-points at which time reversal makes them meet, so it has no linear coefficient. Of such points the band comes nearest to the edge at L, 70 meV higher, near which its branches part by 2αk, with α of 1.01 eV Å across [1 1 1] and next to nothing along it."]}, "run_times": {"this_property": ["r²SCAN single point, 2 runs (4 atoms): 3 s (4×4×4 k-mesh) and 4 s (7×7×7 k-mesh) on 4 vCPUs (AMD EPYC).", "r²SCAN single point with band energies, 5 runs (4 atoms, 4×4×4 k-mesh): from 3 s (bands at 11 k-points) to 6 s (bands at 34 k-points) on 4 vCPUs (AMD EPYC), summing to 24 s.", "r²SCAN+SOC single point with band energies (4 atoms, 4×4×4 k-mesh, with a search for the band edges over many further k-points): 7 s on 16 vCPUs (AMD EPYC).", "Together these used 3.9 vCPU-minutes."]}}